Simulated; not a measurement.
{"formula": "Cr2GeC", "space_group": "R-3m", "property": "Bader charges", "method": {"name": "r²SCAN, with Bader's analysis of the density", "program": "our DFT code", "known_error": "In our tests on over 100 crystals, our DFT code's and VASP's mean charges of an element differed by 0.01 e in the median, and by about 0.3 e at most, in perchlorates, where our DFT code's match a calculation with all the electrons."}, "notes": ["A Bader charge is not an oxidation state: in a salt it's usually smaller, and in an alloy it also counts how the atoms share the space.", "Our own script averages the atoms' charges, and gives any maximum of the density on a bond between two like atoms of a non-metal or metalloid to those atoms.", "Electrons between the atoms, as in an electride, count as an atom's unless the density has a maximum there.", "The remaining notes are on the crystal's structure and ground state.", "r²SCAN puts the magnetic metals Cr, Fe and Co too low in energy beside many of their compounds, so one that has been made can seem unstable, most of all where that element is among its competing phases.", "r²SCAN can give a metal moments that are too large, or that the real one lacks, and can choose the wrong order."], "caution": "The crystal's structure or ground state is in some doubt; see the notes after the results.", "values": {"mean_charges_e": {"Cr": 1.11, "Ge": -0.64, "C": -1.59}, "mean_basin_volumes_Å3": {"Cr": 9.4, "Ge": 19.0, "C": 10.4}}, "structure": {"cell": {"a": 3.016, "c": 18.379}, "sites": [["Cr", "6c", 0, 0, 0.2227], ["Ge", "3a", 0, 0, 0], ["C", "3b", 0, 0, 0.5]], "relaxed_in": "r²SCAN", "starting_structure": "a calculated one from the Alexandria database"}, "ground_state": {"method": "r²SCAN", "program": "our DFT code", "energy_above_hull_meV_per_atom": 27, "magnetic_order": "antiferromagnetic"}, "notes_on_the_results": {"notes": ["The remaining notes are on the crystal's structure and ground state.", "The crystal's relaxation began in space group C2/m with 4 atoms in the primitive cell, and ended within 0.03 Å of the higher symmetry of space group R-3m.", "The crystal lies 27 meV per atom above another structure of this formula, one from the Materials Project in space group P6_3/mmc.", "Against the structure on which the magnetic orders were first compared, the lowest one's relaxation strains the crystal by up to 1.2% and shifts atoms by up to 0.05 Å."]}, "run_times": {"this_property": ["Our DFT code, r²SCAN single point with Bader charges (8 atoms, 1,024 k-points, spin-polarised): 29 s on 16 vCPUs (Intel Xeon)."]}}